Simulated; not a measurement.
{"formula": "CuMg14AlO16", "space_group": "Pmmm", "property": "electric field gradients and quadrupole couplings", "method": {"name": "r²SCAN", "program": "dft", "known_error": "In our tests on 74 crystals, 83 quadrupole couplings of various elements lay typically 10% from the measured ones, and within 25% four times in five, though small ones can be far off."}, "notes": ["The gradients are for atoms at rest. Vzz is the tensor's principal value of largest size. A coupling is the size of eQVzz/h, for the isotope's tabulated quadrupole moment Q (Stone, IAEA, INDC(NDS)-0833, 2021). A site's number counts its element's sites in the structure's order.", "The remaining notes are on the crystal's structure and ground state.", "r²SCAN binds monovalent Cu in oxides too weakly against divalent Cu and the metal, by about 0.1 eV for each Cu atom in our test against measurement. So it makes Cu₂O unstable against CuO and Cu, though the real one is stable.", "r²SCAN puts Cu's and Ag's filled d levels too high, so such a compound's gap is typically 0.8 to 1.5 eV too narrow, and can close."], "caution": "Some of these results are doubtful; see the notes after them.", "values": {"sites": {"Cu": {"Vzz_1e21_V_per_m2": 9.57, "asymmetry": 0.28, "Vzz_axis": "along c", "isotope": "63Cu", "quadrupole_coupling_size_MHz": 50.9, "highest_NQR_line_MHz": 25.8}, "Mg1": {"Vzz_1e21_V_per_m2": -1.82, "asymmetry": 0.87, "isotope": "25Mg", "quadrupole_coupling_size_MHz": 8.78, "highest_NQR_line_MHz": 2.37}, "Mg2": {"Vzz_1e21_V_per_m2": 1.88, "asymmetry": 0.36, "isotope": "25Mg", "quadrupole_coupling_size_MHz": 9.02, "highest_NQR_line_MHz": 2.64}, "Mg3": {"Vzz_1e21_V_per_m2": 0.52, "asymmetry": 0.39, "isotope": "25Mg", "quadrupole_coupling_size_MHz": 2.5, "highest_NQR_line_MHz": 0.729}, "Mg4": {"Vzz_1e21_V_per_m2": 0.092, "asymmetry": 0.2, "isotope": "25Mg", "quadrupole_coupling_size_MHz": 0.443, "highest_NQR_line_MHz": 0.132}, "Mg5": {"Vzz_1e21_V_per_m2": -0.39, "asymmetry": 0.58, "isotope": "25Mg", "quadrupole_coupling_size_MHz": 1.87, "highest_NQR_line_MHz": 0.532}, "Mg6": {"Vzz_1e21_V_per_m2": -0.34, "asymmetry": 0.03, "isotope": "25Mg", "quadrupole_coupling_size_MHz": 1.63, "highest_NQR_line_MHz": 0.489}, "Mg7": {"Vzz_1e21_V_per_m2": 0.55, "asymmetry": 0.32, "isotope": "25Mg", "quadrupole_coupling_size_MHz": 2.63, "highest_NQR_line_MHz": 0.774}, "Al": {"Vzz_1e21_V_per_m2": -4.38, "asymmetry": 0.57, "isotope": "27Al", "quadrupole_coupling_size_MHz": 15.5, "highest_NQR_line_MHz": 4.41}, "O1": {"Vzz_1e21_V_per_m2": 3.81, "asymmetry": 0.31, "isotope": "17O", "quadrupole_coupling_size_MHz": 2.36, "highest_NQR_line_MHz": 0.694}, "O2": {"Vzz_1e21_V_per_m2": 3.92, "asymmetry": 0.28, "isotope": "17O", "quadrupole_coupling_size_MHz": 2.42, "highest_NQR_line_MHz": 0.717}, "O3": {"Vzz_1e21_V_per_m2": 0.81, "asymmetry": 0.43, "isotope": "17O", "quadrupole_coupling_size_MHz": 0.502, "highest_NQR_line_MHz": 0.146}, "O4": {"Vzz_1e21_V_per_m2": -0.57, "asymmetry": 0.64, "isotope": "17O", "quadrupole_coupling_size_MHz": 0.351, "highest_NQR_line_MHz": 0.099}, "O5": {"Vzz_1e21_V_per_m2": -0.67, "asymmetry": 0.36, "isotope": "17O", "quadrupole_coupling_size_MHz": 0.417, "highest_NQR_line_MHz": 0.122}, "O6": {"Vzz_1e21_V_per_m2": 2.45, "asymmetry": 0.44, "isotope": "17O", "quadrupole_coupling_size_MHz": 1.52, "highest_NQR_line_MHz": 0.439}, "O7": {"Vzz_1e21_V_per_m2": 2.07, "asymmetry": 0.29, "isotope": "17O", "quadrupole_coupling_size_MHz": 1.28, "highest_NQR_line_MHz": 0.378}, "O8": {"Vzz_1e21_V_per_m2": -0.21, "asymmetry": 0.81, "isotope": "17O", "quadrupole_coupling_size_MHz": 0.128, "highest_NQR_line_MHz": 0.035}, "O9": {"Vzz_1e21_V_per_m2": 0.34, "asymmetry": 0.37, "isotope": "17O", "quadrupole_coupling_size_MHz": 0.207, "highest_NQR_line_MHz": 0.061}}}, "structure": {"cell": {"a": 4.176, "b": 8.404, "c": 8.468}, "sites": [["Cu", "1a", 0, 0, 0], ["Mg", "1e", 0, 0.5, 0], ["Mg", "1g", 0, 0.5, 0.5], ["Mg", "2o", 0.5, 0.2472, 0], ["Mg", "2p", 0.5, 0.2499, 0.5], ["Mg", "2s", 0.5, 0, 0.2447], ["Mg", "2t", 0.5, 0.5, 0.248], ["Mg", "4u", 0, 0.2477, 0.2453], ["Al", "1c", 0, 0, 0.5], ["O", "1b", 0.5, 0, 0], ["O", "1d", 0.5, 0, 0.5], ["O", "1f", 0.5, 0.5, 0], ["O", "1h", 0.5, 0.5, 0.5], ["O", "2m", 0, 0.262, 0], ["O", "2n", 0, 0.237, 0.5], ["O", "2q", 0, 0, 0.2844], ["O", "2r", 0, 0.5, 0.2558], ["O", "4v", 0.5, 0.2486, 0.2507]], "relaxed_in": "r²SCAN", "starting_structure": "a calculated one from the Materials Project"}, "ground_state": {"method": "r²SCAN", "program": "dft", "energy_above_hull_meV_per_atom": 55, "magnetic_order": "none"}, "notes_on_the_results": {"notes": ["By Löwdin's projections, Cu's d orbitals hold 9.91 electrons, and dxy + dx²−y² − (dxz + dyz)/2 − dz² is +0.02, with z along the axis of Vzz. These counts move charge from anions to cations, so they compare only between sites with like neighbours, and to about 0.03 electron. A positive imbalance makes Vzz more positive, but uneven p orbitals, which aren't counted, often outweigh it.", "Where the asymmetry is near 1, Vzz's sign and axis say little.", "The remaining notes are on the crystal's structure and ground state.", "Learned potentials relaxed some other structures of this formula and put them higher, and DFT didn't calculate them, so one may still be lower."]}, "run_times": {"this_property": ["r²SCAN single point with electric field gradients (32 atoms, 160 k-points): 12 s on 16 vCPUs (AMD EPYC).", "r²SCAN single point (32 atoms, 160 k-points): 14 s on 16 vCPUs (AMD EPYC).", "Together these used 6.9 vCPU-minutes."]}}